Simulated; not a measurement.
{"formula": "TiSnF6", "space_group": "C2/c", "property": "electronic permittivity and Born charges", "method": {"name": "HSE06 perturbation theory, with the ions held, on the structure from r²SCAN", "program": "dft", "known_error": "In our tests of HSE06 on 19 crystals without moments, the electronic permittivity was typically 2% from the measured one, and at worst 35% too low."}, "notes": ["The indices and the reflectance, at normal incidence, hold well below the gap and above the vibrations, and the polarisability is by Clausius and Mossotti's relation. A single permittivity is a mean over directions, and the single index and the reflectance follow from the mean electronic permittivity. The principal indices are listed lowest first, and the birefringence is their spread.", "Tensors have x along a and y in the plane of a and b, and a Born tensor is that of the atom at its site's listed position, with a row for each direction of the field. An element's sites are numbered in the structure's order.", "The structure's stability wasn't tested in HSE06.", "The values leave out spin–orbit coupling.", "The remaining notes are on the crystal's structure and ground state.", "The gap of a halide in r²SCAN is typically 25 to 35% too narrow, by our tests."], "caution": "Some of these results are doubtful; see the notes after them.", "structure": {"cell": {"a": 9.748, "b": 5.015, "c": 9.907, "beta": 103.46}, "sites": [["Ti", "4c", 0.25, 0.25, 0], ["Sn", "4e", 0, 0.2419, 0.25], ["F", "8f", 0.0925, 0.417, 0.8781], ["F", "8f", 0.1435, 0.0523, 0.4975], ["F", "8f", 0.1868, 0.3753, 0.1545]], "relaxed_in": "r²SCAN", "starting_structure": "a guess, made by putting other elements into another crystal's structure, and relaxing or resizing it with learned potentials"}, "values": {"electronic_permittivity": 2.82, "refractive_index": 1.68, "principal_refractive_indices": [1.65, 1.687, 1.703], "birefringence": 0.053, "reflectance_below_the_gap": 0.064, "electronic_polarisability_Å3_per_formula_unit": 10.6, "electronic_permittivity_tensor": [[2.89, 0, -0.02], [0, 2.72, 0], [-0.02, 0, 2.85]], "born_charges_e": [{"site": "Ti", "mean": 5.09, "tensor": [[5.25, 0.06, -0.51], [-0.05, 4.93, -0.35], [0.46, 0.41, 5.09]]}, {"site": "Sn", "mean": 3.37, "tensor": [[3.45, 0, 0.21], [0, 3.18, 0], [-0.33, 0, 3.5]]}, {"site": "F1", "mean": -1.47, "tensor": [[-1.21, 0.77, -0.77], [0.72, -1.67, 0.92], [-0.82, 1.0, -1.53]]}, {"site": "F2", "mean": -1.32, "tensor": [[-1.19, 0.76, -0.21], [0.71, -1.66, 0.29], [-0.31, 0.39, -1.12]]}, {"site": "F3", "mean": -1.44, "tensor": [[-1.94, -0.08, 1.13], [-0.02, -0.72, -0.2], [1.06, -0.19, -1.65]]}]}, "ground_state": {"method": "r²SCAN", "program": "dft", "energy_above_hull_meV_per_atom": 7, "magnetic_order": "none"}, "notes_on_the_results": {"notes": ["Those differ slightly, which adds to the error of any difference between the runs, and can by itself fail a check.", "The field's k-mesh was a little too coarse. So HSE06's response is corrected by two thirds of the change that r²SCAN shows from that mesh to a converged one, since HSE06's electronic permittivity changed by about that share in our tests. Uncorrected, the mean electronic permittivity is 2.81.", "The remaining notes are on the crystal's structure and ground state.", "The crystal lies 7 meV per atom above another structure of this formula, one from our own calculations in space group P-1."]}, "run_times": {"this_property": ["HSE06 single point (16 atoms, 15 k-points): 5 s on 16 vCPUs (AMD EPYC).", "HSE06 DFPT permittivity and Born charges with their ground state (16 atoms, 15 k-points): 3.9 min on 16 vCPUs (AMD EPYC).", "r²SCAN DFPT permittivity and Born charges with their ground state (16 atoms, 15 k-points): 33 s on 16 vCPUs (Intel Xeon).", "r²SCAN DFPT permittivity and Born charges with their ground state (16 atoms, 50 k-points, further k-points of its own for the field's response): 33 s on 16 vCPUs (Intel Xeon).", "Together these used 82 vCPU-minutes."]}}